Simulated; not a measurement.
{"formula": "Sc5Pd4Si6", "space_group": "Immm", "property": "electric field gradients and quadrupole couplings", "method": {"name": "r²SCAN", "program": "our DFT code", "known_error": "In our tests on 74 crystals, 83 quadrupole couplings of various elements lay typically 10% from the measured ones, and within 25% four times in five, though small ones can be far off."}, "notes": ["The gradients are for atoms at rest. Vzz is the tensor's principal value of largest size. A coupling is the size of eQVzz/h, for the isotope's tabulated quadrupole moment Q (Stone, IAEA, INDC(NDS)-0833, 2021). A site's number counts its element's sites in the structure's order.", "The gradient at Pd is what is left of large parts that cancel. In our repeats of gradients over 0.3 × 10²¹ V/m² that passed our other checks, our DFT code's and VASP's sizes differed by over a quarter at 3 of 36 sites of Pd and 12 of 55 of Pt."], "caution": "Some of these results are doubtful; see the notes after them.", "structure": {"cell": {"a": 3.983, "b": 9.466, "c": 13.207}, "sites": [["Sc", "2a", 0, 0, 0], ["Sc", "4h", 0, 0.1714, 0.5], ["Sc", "4i", 0, 0, 0.2724], ["Pd", "8l", 0, 0.2674, 0.1687], ["Si", "4j", 0.5, 0, 0.4114], ["Si", "8l", 0, 0.3761, 0.3532]], "relaxed_in": "r²SCAN", "starting_structure": "a measured one from the Crystallography Open Database"}, "values": {"sites": {"Sc1": {"Vzz_1e21_V_per_m2": -1.8, "asymmetry": 0.78, "Vzz_axis": "along a", "isotope": "45Sc", "quadrupole_coupling_size_MHz": 9.59, "highest_NQR_line_MHz": 1.92}, "Sc2": {"Vzz_1e21_V_per_m2": 1.69, "asymmetry": 0.05, "Vzz_axis": "along a", "isotope": "45Sc", "quadrupole_coupling_size_MHz": 8.97, "highest_NQR_line_MHz": 1.92}, "Sc3": {"Vzz_1e21_V_per_m2": 0.37, "asymmetry": 0.14, "Vzz_axis": "along b", "isotope": "45Sc", "quadrupole_coupling_size_MHz": 1.99, "highest_NQR_line_MHz": 0.425}, "Pd": {"Vzz_1e21_V_per_m2": 5.68, "asymmetry": 0.5, "isotope": "105Pd", "quadrupole_coupling_size_MHz": 90.7, "highest_NQR_line_MHz": 26.1}, "Si1": {"Vzz_1e21_V_per_m2": 1.45, "asymmetry": 0.48}, "Si2": {"Vzz_1e21_V_per_m2": 2.42, "asymmetry": 0.36}}}, "ground_state": {"method": "r²SCAN", "program": "our DFT code", "energy_above_hull_meV_per_atom": 0, "magnetic_order": "none"}, "notes_on_the_results": {"notes": ["At Pd, Si1 and Si2, a coarser mesh of k-points may change the gradient by up to a quarter, or by 0.04 × 10²¹ V/m² where it is small."]}, "run_times": {"this_property": ["Our DFT code, r²SCAN single point with electric field gradients, 2 runs (15 atoms): 9 s (432 k-points) and 21 s (864 k-points) on 16 vCPUs (AMD EPYC)."]}}